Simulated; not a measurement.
{"material": "Pm-3m LiTl(110) on Im-3m W(110)", "family": "joints between two conductors", "design": {"substrate": "W", "film": "LiTl", "fit": 1}, "method": "One abrupt interface between two stoichiometric slabs in vacuum, at 0 K, with the film strained to the substrate. Indices are on the axes of each space group's standard setting. Each crystal was relaxed beforehand in r²SCAN+rVV10 in VASP. The learned potential PET-MAD ranked its faces and endings, and with D3 chose the arrangement, and but for magnetic metals and some other magnets set the film's thinning and inner displacements and each slab's far face, which DFT holds as they are. r²SCAN+rVV10 in our DFT code (PAW, 480 eV, dipole correction) relaxed up to 6 Å on each side of the interface, and the same atoms of each slab alone, for up to three pairs of endings. The values are those of the pair with the highest work of separation less the cost of its two cuts, which is the potential's less what the bare slabs gain in DFT.", "check_against_measurements": {"summary": "The works were compared with published values for 30 pairs. The 6 pairs of solid elements, whose values rest on estimated surface energies, were 0.27 J/m² off (root mean square), but the 24 of a metal on a carbide, nitride or boride, mostly measured as liquid drops and then raised by 28% (the median by which the solid metals' calculated surface energies exceed their liquids' measured surface tensions), were 1.3 J/m² too high on average, and their differences hardly beat predicting none (1.15 against 1.26 J/m²). The work functions of 41 faces, nearly all of elements, were 0.31 eV off, and 0.11 eV too low on average. Works between other compounds, and the distance, are unchecked. About a fifth of the library was added after this comparison: most of its magnets, ordered alloys and semimetals, every crystal of over 24 atoms, and those with Pr, Nd or a noble gas.", "properties": {"work of separation": {"bar": "missed, with an error in a change of 1.18 J/m², against a bar of 0.45 and 1.44 for predicting no change", "least_change_taken_as_resolved": "1.45 J/m²"}, "contact potential": {"bar": "missed, with an error in a change of 0.41 eV, against a bar of 0.30 and 0.82 for predicting no change", "least_change_taken_as_resolved": "0.45 eV"}}}, "warnings": ["Nothing tests how far the two crystals would react in time, or whether this interface could be grown. Other faces, endings or oxygen contents can give very different values."], "substrate": {"formula": "W", "space_group": "Im-3m", "lattice_lengths_A": [3.159, 3.159, 3.159], "face": "(110)", "cells_in_the_ending": 1, "outer_planes_before_relaxing": "W, W at 2.2 Å", "bare_work_function_eV": 4.96}, "film": {"formula": "LiTl", "space_group": "Pm-3m", "lattice_lengths_A": [3.43, 3.43, 3.43], "face": "(110)", "cells_in_the_ending": 1, "outer_planes_before_relaxing": "LiTl, LiTl at 2.4 Å", "on_the_relaxed_bare_face": "each element's outermost atom lies at a depth of 0.0 Å for Tl and 0.0 Å for Li", "note": "The lattice lengths are the unstrained crystal's, and the bare levels the strained film's.", "bare_work_function_eV": 3.81}, "fit": "4 cells of LiTl(110) on 9 of W(110), with [1-1-2] along [1-15], in 63.5 Å² and 94 atoms; the film is strained by −2.3% and −2.3% in the plane and +1.3% along its normal", "values": {"work_of_separation_J_per_m2": 2.43, "shortest_distance_across_A": 2.74, "contact_potential_eV": -1.15}, "standard_errors": {}, "definitions": {"work_of_separation_J_per_m2": "The energy to part the interface into two relaxed slabs, with the film still strained.", "shortest_distance_across_A": "The shortest distance between an atom of the substrate and one of the film.", "contact_potential_eV": "The film's work function less the substrate's, on the bare faces that join."}, "search": ["the learned potential PET-MAD, with D3's dispersion, relaxed 32 placings, and has a work of separation of 2.60 J/m² for this one", "LiTl ends, before relaxing and in one cell of its face, in LiTl, LiTl at 2.4 Å"], "other_endings": [], "bonding": "shortest distance across 2.74 Å (Li–W, the film's atom first); contacts within 1.17 times their covalent radii and 0.7 Å of both atoms' shortest: Li–W 20.5 per nm² at 2.74–3.33 Å, Tl–W 20.5 per nm² at 2.78–3.40 Å", "structure": {"cell_A": [[-2.736, -7.738, 0.0], [8.207, 0.0, 0.0], [0.0, 0.0, 38.4]], "symbols": "W W W W W W W W W W W W W W W W W W W W W W W W W W W W W W W W W W W W W W W W W W W W W W W W W W W W W W Li Tl Li Tl Li Tl Li Tl Li Tl Li Tl Li Tl Li Tl Li Tl Li Tl Li Tl Li Tl Li Tl Li Tl Li Tl Li Tl Li Tl Li Tl Li Tl Li Tl", "substrate_atoms": 54, "positions_from_the_learned_potential_A": [[0.0, -3.87, 7.54], [-0.91, -5.16, 9.69], [0.0, -3.87, 11.92], [-0.91, -5.16, 14.16], [-0.01, -3.87, 16.4], [-0.95, -5.17, 18.62], [2.74, -3.87, 7.54], [1.82, -5.16, 9.69], [2.74, -3.87, 11.92], [1.82, -5.16, 14.16], [2.74, -3.87, 16.39], [1.78, -5.14, 18.6], [1.82, -1.29, 7.54], [0.91, -2.58, 9.69], [1.82, -1.29, 11.92], [0.91, -2.58, 14.15], [1.83, -1.3, 16.37], [0.93, -2.59, 18.57], [-1.82, -6.45, 7.54], [-2.73, -7.74, 9.69], [-1.82, -6.45, 11.92], [5.47, -7.73, 14.15], [-1.82, -6.43, 16.39], [-2.72, -7.71, 18.54], [5.47, -3.87, 7.54], [4.56, -5.16, 9.69], [5.47, -3.87, 11.92], [4.56, -5.16, 14.16], [5.47, -3.87, 16.39], [4.55, -5.16, 18.6], [4.56, -1.29, 7.54], [3.65, -2.58, 9.69], [4.56, -1.29, 11.92], [3.65, -2.58, 14.16], [4.56, -1.29, 16.39], [3.65, -2.58, 18.59], [0.91, -6.45, 7.54], [0.0, -7.74, 9.69], [0.91, -6.45, 11.92], [-0.0, -7.74, 14.15], [0.9, -6.44, 16.39], [2.74, -0.06, 18.58], [7.3, -1.29, 7.54], [6.38, -2.58, 9.69], [7.3, -1.29, 11.92], [6.38, -2.58, 14.16], [7.3, -1.29, 16.38], [6.4, -2.56, 18.6], [3.65, -6.45, 7.54], [2.74, -7.74, 9.69], [3.65, -6.45, 11.92], [2.73, -7.74, 14.16], [3.63, -6.45, 16.39], [2.77, -7.7, 18.56], [-0.04, -4.29, 30.86], [2.7, -5.26, 30.76], [1.33, -6.22, 28.26], [1.33, -3.32, 28.44], [-0.03, -4.28, 25.92], [2.7, -5.25, 25.92], [1.41, -6.14, 23.53], [1.33, -3.26, 23.49], [0.16, -3.97, 20.96], [2.98, -5.5, 21.17], [5.44, -6.22, 30.86], [-0.04, -7.19, 30.76], [1.33, -0.41, 28.26], [-1.4, -5.25, 28.44], [5.44, -6.22, 25.92], [-0.03, -7.18, 25.92], [1.28, -0.38, 23.38], [-1.35, -5.25, 23.52], [5.73, -6.37, 21.02], [0.2, -6.71, 21.12], [2.7, -2.35, 30.86], [5.43, -3.32, 30.76], [4.07, -4.28, 28.26], [4.07, -1.38, 28.44], [2.7, -2.35, 25.92], [5.44, -3.31, 25.92], [4.1, -4.3, 23.47], [3.98, -1.37, 23.54], [2.24, -1.87, 21.02], [5.43, -3.65, 21.05], [5.44, -0.42, 30.86], [-0.04, -1.39, 30.76], [6.8, -2.35, 28.26], [4.07, -7.19, 28.44], [5.44, -0.41, 25.92], [-0.03, -1.38, 25.92], [6.72, -2.4, 23.4], [4.04, -7.27, 23.49], [4.79, -1.04, 20.9], [7.67, -1.29, 21.0]], "relaxed_positions_A": [[0.0, -3.87, 7.54], [-0.91, -5.16, 9.69], [0.0, -3.87, 11.92], [-0.91, -5.15, 14.15], [-0.01, -3.87, 16.39], [-0.93, -5.17, 18.62], [2.74, -3.87, 7.54], [1.82, -5.16, 9.69], [2.74, -3.87, 11.92], [1.82, -5.16, 14.15], [2.73, -3.87, 16.39], [1.77, -5.12, 18.6], [1.82, -1.29, 7.54], [0.91, -2.58, 9.69], [1.82, -1.29, 11.92], [0.91, -2.58, 14.15], [1.83, -1.29, 16.37], [0.93, -2.58, 18.57], [-1.82, -6.45, 7.54], [-2.73, -7.74, 9.69], [-1.82, -6.45, 11.92], [5.47, -7.73, 14.15], [-1.82, -6.44, 16.38], [-2.72, -7.71, 18.55], [5.47, -3.87, 7.54], [4.56, -5.16, 9.69], [5.47, -3.87, 11.92], [4.56, -5.16, 14.15], [5.48, -3.87, 16.39], [4.57, -5.18, 18.59], [4.56, -1.29, 7.54], [3.65, -2.58, 9.69], [4.56, -1.29, 11.92], [3.65, -2.58, 14.15], [4.56, -1.29, 16.39], [3.65, -2.58, 18.58], [0.91, -6.45, 7.54], [0.0, -7.74, 9.69], [0.91, -6.45, 11.92], [0.0, -7.74, 14.15], [0.9, -6.44, 16.39], [2.74, -0.06, 18.57], [7.3, -1.29, 7.54], [6.38, -2.58, 9.69], [7.3, -1.29, 11.92], [6.38, -2.58, 14.15], [7.3, -1.29, 16.38], [6.39, -2.56, 18.59], [3.65, -6.45, 7.54], [2.74, -7.74, 9.69], [3.65, -6.45, 11.92], [2.74, -7.74, 14.15], [3.64, -6.44, 16.39], [2.76, -7.7, 18.57], [-0.04, -4.3, 30.99], [2.69, -5.27, 30.89], [1.33, -6.23, 28.39], [1.33, -3.33, 28.57], [-0.04, -4.3, 26.05], [2.7, -5.26, 26.05], [1.41, -6.19, 23.61], [1.32, -3.28, 23.67], [0.13, -3.96, 21.04], [3.01, -5.56, 21.16], [5.43, -6.24, 30.99], [-0.04, -7.21, 30.89], [1.33, -0.43, 28.39], [-1.41, -5.27, 28.57], [5.43, -6.23, 26.05], [-0.04, -7.2, 26.05], [1.3, -0.37, 23.46], [-1.34, -5.22, 23.58], [5.75, -6.37, 21.06], [0.2, -6.71, 21.12], [2.69, -2.37, 30.99], [5.43, -3.34, 30.89], [4.06, -4.3, 28.39], [4.06, -1.4, 28.57], [2.7, -2.36, 26.05], [5.43, -3.33, 26.05], [4.08, -4.33, 23.55], [4.0, -1.43, 23.67], [2.26, -1.93, 21.09], [5.43, -3.66, 21.06], [5.43, -0.43, 30.99], [-0.04, -1.4, 30.89], [6.8, -2.36, 28.39], [4.06, -7.2, 28.57], [5.43, -0.43, 26.05], [-0.04, -1.4, 26.05], [6.72, -2.41, 23.47], [4.06, -7.27, 23.6], [4.81, -1.04, 20.99], [7.64, -1.27, 21.02]], "largest_force_eV_per_A": 0.031}, "run_times": ["structure search with the learned potential PET-MAD and D3 (94 atoms): 113 s on 16 vCPUs (AMD EPYC).", "r²SCAN+rVV10 relaxation of a slab in our DFT code, 3 runs (40 to 94 atoms): 28 to 268 s each on 16 vCPUs (AMD EPYC).", "r²SCAN+rVV10 single point of a slab in our DFT code, 3 runs (40 to 94 atoms): 41 to 266 s each on 16 vCPUs (Intel Xeon)."]}